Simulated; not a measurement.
{"formula": "UCo6Ge6", "space_group": "P6/mmm", "property": "electric field gradients and quadrupole couplings", "method": {"name": "r²SCAN", "program": "dft", "known_error": "In our tests on 74 crystals, none a known magnet or with a U, 83 quadrupole couplings lay typically 10% from the measured ones, but small ones can be far off, and in four salts with nearly degenerate d orbitals Fe's Mössbauer splittings were mostly 1.6 to 3 times too large."}, "notes": ["The gradients are for atoms at rest. Vzz is the tensor's principal value of largest size. A coupling is the size of eQVzz/h, for the isotope's tabulated quadrupole moment Q (Stone, IAEA, INDC(NDS)-0833, 2021). A site's number counts its element's sites in the structure's order.", "Spin–orbit coupling is left out, which can move the gradients at and beside U. In our tests it moved some heavy elements' by next to nothing, and Bi's in Bi₂Se₃ by over half.", "The gradients are those of the magnetic state, whose order, uneven filling of the orbitals or slight distortion can give a site a gradient or an asymmetry that the structure's symmetry forbids. Where it makes a site's atoms differ, the largest is given. An NQR line leaves out the hyperfine field of that order, which would split it.", "The remaining notes are on the crystal's structure and ground state.", "r²SCAN puts the magnetic metals Cr, Fe and Co too low in energy beside many of their compounds, so one that has been made can seem unstable, most of all where that element is among its competing phases.", "A partly filled 5f shell has several states in r²SCAN, and a calculation can end in one that is up to 0.1 eV per atom above the lowest, with another gap and another ranking of the magnetic orders. In our tests, r²SCAN's volumes for metals with moments on uranium ran from 4% too small to 7% too large.", "DFT can miss strong correlation in the 5f bands of uranium, so the real states at the Fermi level may be quite different.", "r²SCAN can give a metal moments that are too large, or that the real one lacks, and can choose the wrong order."], "caution": "Some of these results are doubtful; see the notes after them.", "values": {"sites": {"U": {"Vzz_1e21_V_per_m2": null}, "Co": {"Vzz_1e21_V_per_m2": -1.81, "asymmetry": 0.43, "Vzz_axis": "along c", "isotope": "59Co", "quadrupole_coupling_size_MHz": 18.4, "highest_NQR_line_MHz": 3.87}, "Ge1": {"Vzz_1e21_V_per_m2": -8.04, "asymmetry": 0.0, "isotope": "73Ge", "quadrupole_coupling_size_MHz": 38.1, "highest_NQR_line_MHz": 6.35}, "Ge2": {"Vzz_1e21_V_per_m2": -15.0, "asymmetry": 0.0, "isotope": "73Ge", "quadrupole_coupling_size_MHz": 71.1, "highest_NQR_line_MHz": 11.9}, "Ge3": {"Vzz_1e21_V_per_m2": -12.9, "asymmetry": 0.0, "isotope": "73Ge", "quadrupole_coupling_size_MHz": 61.0, "highest_NQR_line_MHz": 10.2}}}, "structure": {"cell": {"a": 5.069, "c": 7.808}, "sites": [["U", "1a", 0, 0, 0], ["Co", "6i", 0.5, 0, 0.2521], ["Ge", "2c", "1/3", "2/3", 0], ["Ge", "2d", "1/3", "2/3", 0.5], ["Ge", "2e", 0, 0, 0.3469]], "relaxed_in": "r²SCAN", "starting_structure": "a calculated one from the Materials Project"}, "ground_state": {"method": "r²SCAN", "program": "dft", "energy_above_hull_meV_per_atom": 122, "magnetic_order": "ferromagnetic"}, "notes_on_the_results": {"notes": ["In 10²¹ V/m², Vzz comes out as −10.8 (asymmetry 0.00) at U. That isn't given as a value, since the f shell may be partly filled, and this calculation can't be relied on for which of its orbitals are filled.", "By Löwdin's projections, Co's d orbitals hold 7.97 electrons, and dxy + dx²−y² − (dxz + dyz)/2 − dz² is −0.13, with z along the axis of Vzz. These counts move charge from anions to cations, so they compare only between sites with like neighbours, and to about 0.03 electron. A positive imbalance makes Vzz more positive, but uneven p orbitals, which aren't counted, often outweigh it.", "At Ge1, Ge2 and Ge3, a coarser mesh of k-points may change the gradient by up to a quarter, or by 0.04 × 10²¹ V/m² where it is small.", "The remaining notes are on the crystal's structure and ground state.", "The ground state's moments on uranium are the spins alone, without the orbital moments that spin–orbit coupling brings. The real moments on uranium, and their order, may be quite different, and in many such metals they vanish."]}, "run_times": {"this_property": ["r²SCAN single point with electric field gradients, 2 runs (13 atoms, spin-polarised): 25 s (700 k-points) and 52 s (1,352 k-points) on 16 vCPUs (AMD EPYC).", "r²SCAN single point (13 atoms, 1,152 k-points, spin-polarised): 50 s on 16 vCPUs (AMD EPYC).", "Together these used 34 vCPU-minutes."]}}